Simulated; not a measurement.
{"formula": "Li3AlMo2O6(AsO4)2", "space_group": "P-1", "property": "Seebeck coefficient against doping and temperature", "of": {"carriers": "electrons"}, "method": {"name": "Boltzmann equation at a constant relaxation time, on HSE06's bands with spin–orbit coupling, as our own script fitted them to its levels and r²SCAN's", "program": "The DFT code and BoltzTraP2 26.3.1", "known_error": "In our only tests with gaps over 1 eV in r²SCAN, on three oxides and TiCoSb, whose gaps reach 2.2 eV, it fell short of all 14 measured coefficients, typically by a third."}, "notes": ["BoltzTraP2 interpolated the bands from 193 k-points that symmetry leaves distinct, and misses further points near the edges by about 2 meV.", "Each mass is that of one parabolic band with as many electrons and the same conductivity or Seebeck coefficient.", "The values without an axis are for grains of all orientations side by side. In so low a symmetry the axes are the conductivity's principal ones, which are found anew at each doping and temperature.", "While one sign of carrier conducts, the coefficient depends on how the relaxation time changes with energy, and not on its length. The second set of values has scattering in proportion to the density of states, which in doped crystals missed measurements by more, nearly always falling short, and sometimes had the wrong sign.", "Doping only moves the Fermi level in the static crystal's bands, which is crude at 10²¹ per cm³. Phonon drag and polarons are left out, and whether the crystal can be so doped or so heated isn't calculated.", "The remaining notes are on the crystal's structure and ground state.", "In a wide-gap oxide of Ti, V, Nb, Ta, Mo or W, the gap in r²SCAN is typically 0 to 15% below the measured edge of absorption, by our tests."], "caution": "Some of these results are doubtful; see the notes after them.", "structure": {"cell": {"a": 5.182, "b": 5.42, "c": 9.443, "alpha": 96.63, "beta": 101.77, "gamma": 106.2}, "sites": [["Li", "1a", 0, 0, 0], ["Li", "2i", 0.1856, 0.8851, 0.319], ["Al", "1h", 0.5, 0.5, 0.5], ["Mo", "2i", 0.4973, 0.3372, 0.8536], ["As", "2i", 0.1531, 0.7269, 0.677], ["O", "2i", 0.128, 0.3043, 0.4579], ["O", "2i", 0.133, 0.4779, 0.7684], ["O", "2i", 0.1596, 0.0033, 0.7911], ["O", "2i", 0.2788, 0.8337, 0.0927], ["O", "2i", 0.3241, 0.337, 0.038], ["O", "2i", 0.4349, 0.7922, 0.6068], ["O", "2i", 0.4449, 0.638, 0.3245]], "relaxed_in": "r²SCAN", "starting_structure": "a measured one from the Crystallography Open Database"}, "values": {"net_doping_per_cm3": [1e+18, 1e+19, 1e+20, 1e+21], "seebeck_coefficient_microvolt_per_K": {"300 K": [-692, -494, -299, -123], "600 K": [-764, -565, -367, -171], "900 K": [-794, -595, -397, -198]}, "seebeck_coefficient_with_scattering_by_density_of_states_microvolt_per_K": {"300 K": [-615, -417, -227, -79], "600 K": [-714, -516, -319, -131], "900 K": [-758, -560, -362, -166]}, "seebeck_coefficient_by_axis_microvolt_per_K": {"best conducting": {"300 K": [-685, -487, -293, -123], "600 K": [-766, -568, -370, -176], "900 K": [-798, -600, -401, -203]}, "second": {"300 K": [-701, -503, -307, -123], "600 K": [-766, -568, -370, -173], "900 K": [-796, -598, -399, -199]}, "third": {"300 K": [-694, -496, -302, -122], "600 K": [-751, -552, -354, -151], "900 K": [-776, -577, -378, -177]}}, "conductivity_over_relaxation_time_1e18_per_ohm_m_s": {"300 K": [0.0062, 0.062, 0.6, 5.1], "600 K": [0.0043, 0.043, 0.42, 3.8], "900 K": [0.003, 0.03, 0.3, 2.7]}, "conductivity_over_relaxation_time_by_axis_1e18_per_ohm_m_s": {"best conducting": {"300 K": [0.0096, 0.096, 0.93, 7.6], "600 K": [0.0066, 0.066, 0.65, 5.8], "900 K": [0.0047, 0.047, 0.47, 4.3]}, "second": {"300 K": [0.0056, 0.056, 0.55, 5.0], "600 K": [0.0041, 0.041, 0.4, 3.6], "900 K": [0.0029, 0.029, 0.29, 2.6]}, "third": {"300 K": [0.0033, 0.033, 0.32, 2.7], "600 K": [0.0022, 0.022, 0.22, 1.9], "900 K": [0.0015, 0.014, 0.14, 1.2]}}, "fermi_level_above_the_conduction_band_bottom_eV": {"300 K": [-0.14, -0.08, -0.02, 0.06], "600 K": [-0.35, -0.23, -0.11, 0.02], "900 K": [-0.58, -0.4, -0.22, -0.03]}, "conductivity_mass_in_electron_masses": {"300 K": [4.6, 4.6, 4.7, 5.5], "600 K": [6.6, 6.6, 6.7, 7.5], "900 K": [9.3, 9.3, 9.4, 10]}, "seebeck_mass_in_electron_masses": {"300 K": [4.6, 4.7, 4.7, 4.6], "600 K": [4.0, 4.0, 4.0, 3.7], "900 K": [3.4, 3.4, 3.4, 3.1]}, "highest_power_factor_over_relaxation_time_1e10_W_per_m_K2_s": {"300 K": 8.3, "600 K": 11, "900 K": 11}, "doping_at_that_power_factor_per_cm3": {"300 K": 6e+20, "600 K": 8e+20, "900 K": 1e+21}, "seebeck_coefficient_at_that_power_factor_microvolt_per_K": {"300 K": -161, "600 K": -187, "900 K": -198}, "gap_of_these_bands_eV": 4.48}, "ground_state": {"method": "r²SCAN", "program": "dft", "energy_above_hull_meV_per_atom": 2, "magnetic_order": "none"}, "notes_on_the_results": {"notes": ["The bands are r²SCAN's, corrected by a fit to HSE06's own levels at 52 k-points. Near the edges the fit misses a point that is left out of it by about 11 meV, on average.", "The bands have a gap of 4.48 eV, against a gap of 3.35 eV in r²SCAN with spin–orbit coupling.", "Within 0.3 eV of their bottom, the conduction bands have minima at the zone-boundary point k = (0.5, 0, 0) (one valley), at the zone-boundary point k = (0.5, 0, −0.5) (one valley, 0.16 eV higher) and at the zone-boundary point k = (0, 0.5, −0.5) (one valley, 0.23 eV higher). Here k is in the reciprocal axes of the conventional cell. Near the valence band's top the fit misses one of HSE06's own levels by 36 meV. Valleys with a barrier of under 15 meV between them count as one.", "The highest power factor is sought among the dopings of 10¹⁷ to 10²¹ per cm³ that give the coefficient the carriers' own sign, and leave the Fermi level within 0.5 eV of the gap. At 900 K it is still rising at one of those limits."]}, "run_times": {"this_property": ["r²SCAN+SOC single point with band energies, 5 runs (22 atoms, 40 k-points): from 14 s (bands at 38 k-points) to 61 s (bands at 86 k-points) on 16 vCPUs, summing to 3.0 min.", "Gaussian-process model of a hybrid's correction to the bands, 4 runs: 2 to 3 s each on 4 vCPUs (AMD EPYC), summing to 11 s.", "HSE06+SOC single point with band energies, 4 runs (22 atoms, 18 k-points, light settings): from 64 s (bands at 9 k-points) to 3.6 min (bands at 12 k-points) on 16 vCPUs, summing to 11 min.", "BoltzTraP2, band interpolation and Boltzmann transport (22 atoms, 19 bands, 193 irreducible k-points): 6 s on 4 vCPUs (AMD EPYC).", "BoltzTraP2, band interpolation and search for valleys (22 atoms, 19 bands, 193 irreducible k-points): 3 s on 4 vCPUs (AMD EPYC).", "Together these used 3.7 vCPU-hours."]}}